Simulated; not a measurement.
{"formula": "Bi4Ti3O12", "space_group": "Aea2", "property": "Pockels effect", "method": {"name": "r²SCAN perturbation theory for χ⁽²⁾, the Raman tensors, the Born charges and the vibrations at Γ, in a clamped cell at 0 K and at low optical frequency", "program": "The DFT code, with our own scripts for combining those by Veithen, Gonze and Ghosez's formula", "known_error": "In our tests of χ⁽²⁾, from which the electrons' part follows, on 17 crystals with gaps over 1.5 eV in r²SCAN, a main entry was typically 15% from the one measured with infrared light and at worst 3 times it, in NaNO₂, and small entries were far rougher."}, "notes": ["The electrons' response keeps r²SCAN's own gap, which is about 2.9 eV on its k-mesh, though a mesh can miss the band edges. The electrons' part of r doesn't rest on the vibrations, and is given for its own best directions.", "Where a cation has a lone pair, as Pb, Bi and Sn can, r²SCAN can greatly overstate the polar distortion, as it did in PbTiO₃ and Sn₂P₂S₆.", "The tests that give the known error had no compound of Bi.", "The values leave out spin–orbit coupling.", "The remaining notes are on the crystal's structure and ground state.", "With spin–orbit coupling a gap in r²SCAN is usually too narrow, so it needn't be nearer the real one than the gap without."], "caution": "The crystal's structure or ground state is in some doubt; see the notes after the results.", "values": {"largest_r_pm_per_V": null, "largest_n3r_pm_per_V": null, "largest_n3r_over_the_permittivity_along_the_field_pm_per_V": null, "largest_electrons_part_pm_per_V": 1.77, "refractive_indices_for_light_polarised": {"along a": 2.561, "along b": 2.459, "along c": 2.468}}, "measured": ["Measured on Bi4Ti3O12 (phase not stated): refractive index 2.6725 (at 589 nm).", "Measured on Bi4Ti3O12 (phase not stated): refractive index 2.59 (single crystal)."], "structure": {"cell": {"a": 5.425, "b": 33.003, "c": 5.478}, "sites": [["Bi", "8b", 0.0006, 0.0662, 0], ["Bi", "8b", 0.023, 0.2114, 0.0219], ["Ti", "4a", 0, 0, 0.4551], ["Ti", "8b", 0.002, 0.3723, 0.9498], ["O", "8b", 0.0578, 0.1801, 0.4408], ["O", "8b", 0.0701, 0.4416, 0.9042], ["O", "8b", 0.2059, 0.3766, 0.6389], ["O", "8b", 0.2272, 0.11, 0.7009], ["O", "8b", 0.2387, 0.2501, 0.7443], ["O", "8b", 0.2454, 0.0092, 0.1687]], "relaxed_in": "r²SCAN", "starting_structure": "a calculated one from the Materials Project"}, "ground_state": {"method": "r²SCAN", "program": "dft", "energy_above_hull_meV_per_atom": 0, "magnetic_order": "none"}, "notes_on_the_results": {"notes": ["No r is given. A vibration at Γ is imaginary, at 54i cm⁻¹, so in r²SCAN the crystal would distort, unless zero-point motion or heat holds it. The ions' response is given only at a minimum. That vibration's kinetic energy is 96% O. Moving the atoms along the vibration at 54i cm⁻¹ would lower the space group to Pc.", "The remaining notes are on the crystal's structure and ground state.", "The ground state's band edges weren't searched for again with spin–orbit coupling, so its gap with that may be too wide.", "Without spin–orbit coupling, a wide gap in r²SCAN of an oxide of Bi is typically within about 10% of the measured edge of absorption."]}, "run_times": {"this_property": ["r²SCAN DFPT Raman tensors and χ⁽²⁾ with their ground state (38 atoms, 36 k-points, 72-point k-mesh for the density and further k-points of its own for the field's response): 6.5 min on 16 vCPUs (AMD EPYC).", "r²SCAN DFPT Γ-point phonons, permittivity and Born charges with their ground state (38 atoms, 30 k-points, further k-points of its own for the field's response): 5.8 min on 16 vCPUs (AMD EPYC).", "Together these used 3.3 vCPU-hours."]}}